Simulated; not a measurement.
{"formula": "FeZrCl6", "space_group": "C2/c", "property": "phonon spectrum", "method": {"name": "harmonic phonons by finite displacements in r²SCAN+U+rVV10", "program": "Our DFT code for the forces and phonopy 4.13 for the interpolation, with our own scripts for the force constants and sums", "known_error": "In our tests of r²SCAN, 11 of 136 crystals with a measured structure had an imaginary mode, and in 7 crystals whose lowest mode was at 20i to 73i cm⁻¹, VASP's lay within 9 cm⁻¹ of it."}, "notes": ["The force constants are from frozen waves at 6 distinct wavevectors, on a superlattice that is at least 12 Å across.", "The LO–TO splitting is from Born charges and ε∞ found by perturbation theory in our DFT code with PBEsol+U, on the crystal as relaxed in PBEsol+U, with a U of 3.5 eV on Fe, so the longitudinal modes and the highest frequency are less sure than the rest.", "The zone's boundary is listed only where a wave doubles the cell.", "The dispersion's lines are in the reciprocal axes of the conventional cell, and run from Γ up to the wave that doubles the primitive cell. A point with * is interpolated, which is least sure for the lowest branches, and can make a real mode imaginary. At ζ = 0 the longitudinal modes have their shift for that direction.", "A negative frequency is an imaginary one.", "Wavevectors q are in the reciprocal axes of the conventional cell. After ≡ comes the shortest equivalent one.", "The remaining notes are on the crystal's structure and ground state.", "The crystal's structure is within 0.1 Å of space group P-31c.", "In our tests on five chlorides and bromides, the gap in r²SCAN with a U was up to 1.5 eV too narrow.", "r²SCAN+U+rVV10 can choose the wrong magnetic order, or give one to a crystal that really has none.", "With a U, an order of the d orbitals can distort a crystal far more than it really does."], "caution": "Some of these results are doubtful; see the notes after them.", "values": {"has_imaginary_modes": true, "most_imaginary_frequency_cm-1": -193, "most_imaginary_at": "Γ", "highest_frequency_cm-1": 358, "optical_frequencies_at_gamma_cm-1": [-193, -192, 27, 27, 55, 82, 82, 86, 89, 89, 89, 99, 99, 119, 121, 124, 126, 128, 128, 144, 145, 154, 154, 159, 163, 206, 208, 220, 220, 221, 222, 236, 239, 250, 250, 267, 270, 301, 303, 307, 309, 320, 323, 326, 358], "frequencies_at_zone_boundary_cm-1": {"q = (0, 0, 1/2)": [-192, -192, 18, 18, 19, 19, 38, 38, 82, 82, 87, 87, 89, 89, 100, 100, 120, 120, 126, 126, 128, 128, 144, 144, 154, 154, 161, 161, 207, 207, 221, 221, 222, 222, 238, 238, 250, 250, 268, 268, 302, 302, 308, 308, 324, 324, 356, 356], "q = (1, 0, 0) ≡ (0, 1, 0)": [-153, -140, 41, 42, 54, 60, 66, 69, 86, 88, 90, 91, 93, 96, 104, 106, 111, 113, 116, 118, 118, 120, 141, 143, 158, 162, 168, 169, 203, 203, 216, 217, 238, 239, 245, 248, 263, 267, 269, 274, 286, 300, 315, 320, 320, 322, 336, 349], "q = (1, 0, 1/2) ≡ (0, 1, 1/2)": [-146, -146, 41, 41, 58, 58, 66, 66, 89, 89, 90, 90, 94, 94, 105, 105, 112, 112, 116, 116, 119, 119, 142, 142, 160, 160, 168, 168, 203, 203, 216, 216, 238, 238, 246, 246, 265, 265, 273, 273, 291, 291, 319, 319, 321, 321, 342, 342], "q = (1/2, 1/2, 0)": [-120, -110, 42, 42, 55, 55, 65, 66, 82, 86, 89, 90, 97, 98, 99, 101, 113, 115, 119, 120, 125, 126, 140, 143, 149, 150, 171, 175, 206, 208, 220, 221, 232, 233, 239, 239, 260, 267, 276, 281, 302, 306, 313, 318, 323, 326, 330, 344], "q = (1/2, 1/2, 1/2)": [-117, -114, 41, 42, 55, 55, 64, 65, 86, 86, 88, 91, 98, 98, 100, 100, 113, 114, 119, 120, 125, 126, 140, 143, 149, 151, 172, 173, 207, 208, 220, 220, 232, 233, 239, 239, 262, 264, 280, 280, 301, 302, 315, 316, 324, 324, 338, 340]}, "dispersion_cm-1": {"(ζ, 0, 0)": {"ζ = 0": [-192, -180, 0, 0, 0, 27, 27, 55, 82, 82, 86, 89, 89, 89, 99, 99, 119, 121, 124, 126, 128, 139, 144, 145, 154, 155, 159, 163, 208, 218, 220, 221, 222, 236, 237, 239, 250, 264, 267, 270, 301, 307, 309, 318, 323, 326, 346, 358], "ζ = 1/2*": [-122, -113, 48, 49, 61, 63, 72, 72, 75, 75, 82, 87, 88, 88, 99, 100, 113, 115, 123, 123, 130, 130, 140, 144, 152, 153, 172, 174, 209, 211, 213, 213, 235, 237, 238, 240, 260, 266, 275, 282, 298, 306, 318, 319, 324, 326, 327, 341], "ζ = 1": [-153, -140, 41, 42, 54, 60, 66, 69, 86, 88, 90, 91, 93, 96, 104, 106, 111, 113, 116, 118, 118, 120, 141, 143, 158, 162, 168, 169, 203, 203, 216, 217, 238, 239, 245, 248, 263, 267, 269, 274, 286, 300, 315, 320, 320, 322, 336, 349]}, "(0, ζ, 0)": {"ζ = 0": [-193, -192, 0, 0, 0, 27, 27, 55, 81, 82, 86, 89, 89, 89, 99, 99, 119, 123, 126, 128, 128, 137, 144, 145, 154, 154, 159, 163, 206, 208, 220, 221, 222, 235, 239, 250, 250, 254, 267, 275, 301, 303, 307, 320, 322, 326, 355, 358], "ζ = 1/2*": [-164, -157, -41, -38, 37, 49, 50, 58, 78, 81, 89, 89, 91, 91, 95, 99, 115, 117, 121, 124, 127, 134, 138, 142, 155, 159, 165, 167, 205, 207, 220, 221, 236, 237, 239, 251, 256, 258, 268, 275, 300, 308, 315, 317, 321, 328, 332, 353], "ζ = 1": [-153, -140, 41, 42, 54, 60, 66, 69, 86, 88, 90, 91, 93, 96, 104, 106, 111, 113, 116, 118, 118, 120, 141, 143, 158, 162, 168, 169, 203, 203, 216, 217, 238, 239, 245, 248, 263, 267, 269, 274, 286, 300, 315, 320, 320, 322, 336, 349]}, "(0, 0, ζ)": {"ζ = 0": [-193, -192, 0, 0, 0, 27, 27, 55, 82, 82, 86, 89, 89, 89, 99, 101, 119, 121, 124, 126, 128, 128, 144, 145, 154, 154, 159, 163, 206, 208, 220, 221, 221, 222, 236, 239, 250, 251, 267, 270, 301, 303, 307, 309, 323, 326, 348, 358], "ζ = 1/4*": [-192, -192, 10, 10, 20, 24, 25, 50, 82, 82, 86, 88, 89, 89, 99, 100, 120, 121, 125, 126, 128, 128, 144, 145, 154, 154, 159, 162, 206, 207, 220, 221, 221, 222, 236, 239, 250, 251, 267, 269, 302, 303, 307, 308, 324, 325, 352, 358], "ζ = 1/2": [-192, -192, 18, 18, 19, 19, 38, 38, 82, 82, 87, 87, 89, 89, 100, 100, 120, 120, 126, 126, 128, 128, 144, 144, 154, 154, 161, 161, 207, 207, 221, 221, 222, 222, 238, 238, 250, 250, 268, 268, 302, 302, 308, 308, 324, 324, 356, 356]}}, "density_of_states": {"bin_width_cm-1": 20, "percent_of_modes": [0, 2, 6, 5, 14, 6, 8, 7, 4, 0, 7, 8, 4, 6, 2, 7, 6, 2], "percent_imaginary": 5.1}, "mean_frequency_cm-1": null, "zero_point_energy_meV_per_atom": null, "vibrational_entropy_J_per_K_mol_atoms": null, "isochoric_heat_capacity_J_per_K_mol_atoms": null}, "structure": {"cell": {"a": 6.286, "b": 10.877, "c": 11.71, "beta": 90.19}, "sites": [["Fe", "4e", 0, 0.0005, 0.25], ["Zr", "4e", 0, 0.3366, 0.25], ["Cl", "8f", 0.1466, 0.1677, 0.3698], ["Cl", "8f", 0.1738, 0.49, 0.3731], ["Cl", "8f", 0.175, 0.1577, 0.8698]], "relaxed_in": "r²SCAN+U+rVV10 (U = 2.5 eV on Fe)", "starting_structure": "a measured one from the Crystallography Open Database"}, "ground_state": {"method": "r²SCAN+U+rVV10", "program": "our DFT code", "energy_above_hull_meV_per_atom": 0, "magnetic_order": "antiferromagnetic", "kind_of_order_is_decided_in_this_method": false}, "notes_on_the_results": {"notes": ["There are imaginary modes at 6 of the 6 wavevectors that were calculated. The lowest calculated mode is 193i cm⁻¹ at Γ. It has 57% of its kinetic energy on Cl, 28% on Zr and 15% on Fe. Cl moves furthest. So the crystal would distort at 0 K, unless zero-point motion prevents it. Heat can make such a structure stable, which harmonic phonons can't show.", "The optical frequencies at Γ are without the shift of the longitudinal modes, which takes none above the highest.", "The sums over the modes don't count as values, since they need every mode to be real. With every imaginary mode, which is 5.1% of all, taken as a real one of the same size, the sums over the zone give a mean frequency of 175 cm⁻¹, a zero-point energy of 32.5 meV per atom, and at 298 K an entropy of 34.4 and a heat capacity of 23.2 J/(K·mol of atoms). The lowest gap in the spectrum runs from 178 to 201 cm⁻¹.", "In a magnet with a gap, an imaginary mode of over half the spectrum's highest frequency may mean that the electrons' calculated state is itself unstable, or nearly so, to another order of charges or orbitals. Its size may then be far off, and it needn't show that the real crystal distorts.", "The forces are those of its calculated antiferromagnetic order at 0 K.", "Its d or f orbitals are ordered, and how its modes split depends on which of their states the search found.", "The remaining notes are on the crystal's structure and ground state.", "The crystal's relaxation began in space group P-31c with 16 atoms in the primitive cell, and didn't keep that symmetry.", "The magnetic order is undecided, since the lowest states are too close to rank with confidence.", "The gap depends on the order: in r²SCAN+U+rVV10 and on the same k-points, another state, with a net moment of 4.0 μB per formula unit, has a gap that is 0.06 eV narrower."]}, "run_times": {"this_property": ["Our DFT code, r²SCAN+U+rVV10 single point, 112 runs (spin-polarised): from 28 s (16 atoms, 64 k-points) to 5.5 min (32 atoms, 32 k-points) on 16 vCPUs (AMD EPYC), summing to 5.1 h.", "Our DFT code, PBEsol+U single point, 4 runs (16 atoms, spin-polarised): from 11 s (24 k-points) to 33 s (18 k-points, light settings) on 4 vCPUs, summing to 82 s.", "Our DFT code, PBEsol+U search for the lowest filling of the orbitals, 2 runs (16 atoms, spin-polarised, light settings): 33 s (9 k-points) and 85 s (12 k-points) on 4 vCPUs (Intel Xeon).", "Our DFT code, PBEsol+U relaxation, 2 runs (16 atoms, 24 k-points, spin-polarised): 21 s (2 steps) and 90 s (10 steps) on 4 vCPUs.", "Our DFT code, PBEsol+U relaxation (16 atoms, 108 k-points, spin-polarised, 2 steps): 4 s on one H100 GPU.", "Our DFT code, PBEsol+U single point with band energies, 3 runs (16 atoms, 108 k-points, spin-polarised): from 57 s (bands at 50 k-points) to 5.5 min (bands at 31 k-points) on 4 vCPUs, summing to 8.0 min.", "Our DFT code, PBEsol+U DFPT permittivity and Born charges with their ground state (16 atoms, 48 k-points, 360-point k-mesh for the field's response in a reduced basis, spin-polarised): 5.3 min on one H100 GPU.", "phonopy, phonon spectrum and thermal properties from given force constants (16 atoms): 13 s on 4 vCPUs (Intel Xeon).", "phonopy, phonon density of states from given force constants (16 atoms): 4 s on 4 vCPUs (Intel Xeon).", "phonopy, phonon dispersion from given force constants (16 atoms): 2 s on 4 vCPUs (Intel Xeon).", "Together these used 83 vCPU-hours and 5.3 min of an H100."]}}